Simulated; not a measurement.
{"formula": "TlPaNpO6", "space_group": "Imma", "property": "electric field gradients and quadrupole couplings", "method": {"name": "r²SCAN", "program": "dft", "known_error": "In our tests on 74 crystals, none a known magnet or with a U, 83 quadrupole couplings lay typically 10% from the measured ones, but small ones can be far off, and in four salts with nearly degenerate d orbitals Fe's Mössbauer splittings were mostly 1.6 to 3 times too large."}, "notes": ["The gradients are for atoms at rest. Vzz is the tensor's principal value of largest size. A coupling is the size of eQVzz/h, for the isotope's tabulated quadrupole moment Q (Stone, IAEA, INDC(NDS)-0833, 2021). A site's number counts its element's sites in the structure's order.", "Spin–orbit coupling is left out, which can move the gradients at and beside Tl, Pa and Np. In our tests it moved some heavy elements' by next to nothing, and Bi's in Bi₂Se₃ by over half.", "We haven't compared a gradient at Tl with measurement, so the known error doesn't cover it.", "The gradients are those of the magnetic state, whose order, uneven filling of the orbitals or slight distortion can give a site a gradient or an asymmetry that the structure's symmetry forbids. Where it makes a site's atoms differ, the largest is given. An NQR line leaves out the hyperfine field of that order, which would split it.", "The remaining notes are on the crystal's structure and ground state.", "Few compounds of Pa have been made, so a missing competing phase is likelier than usual.", "A partly filled 5f shell has several states in r²SCAN, and a calculation can end in one that is up to 0.1 eV per atom above the lowest, with another gap and another ranking of the magnetic orders.", "The ground state's moments on neptunium are the spins alone, without the orbital moments that spin–orbit coupling brings. The real moments on neptunium, and their order, may be quite different, or they may vanish.", "r²SCAN puts the filled 5f levels of neptunium too high and the empty ones too low, so the real gap may be much wider than r²SCAN's, as it was by 1.5 to 2 eV in our tests of three dioxides.", "With spin–orbit coupling a gap in r²SCAN is usually too narrow, so it needn't be nearer the real one than the gap without.", "r²SCAN can choose the wrong magnetic order, or give one to a crystal that really has none."], "caution": "Some of these results are doubtful; see the notes after them.", "values": {"sites": {"Tl": {"Vzz_1e21_V_per_m2": -19.6, "asymmetry": 0.23}, "Pa": {"Vzz_1e21_V_per_m2": null}, "Np": {"Vzz_1e21_V_per_m2": null}, "O1": {"Vzz_1e21_V_per_m2": 3.98, "asymmetry": 0.3, "Vzz_axis": "along a", "isotope": "17O", "quadrupole_coupling_size_MHz": 2.46, "highest_NQR_line_MHz": 0.727}, "O2": {"Vzz_1e21_V_per_m2": 1.59, "asymmetry": 0.38, "Vzz_axis": "along c", "isotope": "17O", "quadrupole_coupling_size_MHz": 0.982, "highest_NQR_line_MHz": 0.287}, "O3": {"Vzz_1e21_V_per_m2": 2.59, "asymmetry": 0.33, "Vzz_axis": "towards a neighbouring Np", "isotope": "17O", "quadrupole_coupling_size_MHz": 1.61, "highest_NQR_line_MHz": 0.472}}}, "structure": {"cell": {"a": 7.904, "b": 7.923, "c": 11.296}, "sites": [["Tl", "4e", 0, 0.25, 0.6932], ["Pa", "4a", 0, 0, 0], ["Np", "4c", 0.25, 0.25, 0.25], ["O", "4e", 0, 0.25, 0.3072], ["O", "4e", 0, 0.25, 0.9225], ["O", "16j", 0.192, 0.0651, 0.1298]], "relaxed_in": "r²SCAN", "starting_structure": "a calculated one from the Alexandria database"}, "ground_state": {"method": "r²SCAN", "program": "dft", "energy_above_hull_meV_per_atom": 81, "magnetic_order": "antiferromagnetic"}, "notes_on_the_results": {"notes": ["In 10²¹ V/m², Vzz comes out as −21.4 (asymmetry 0.11) at Pa and −6.84 (asymmetry 1.00) at Np. That isn't given as a value, since the f shell may be partly filled, and this calculation can't be relied on for which of its orbitals are filled.", "By Löwdin's projections, O1's p orbital along the axis of Vzz holds 1.45 electrons, and the two across it 1.61 each on average; O2's p orbital along the axis of Vzz holds 1.58 electrons, and the two across it 1.60 each on average; O3's p orbital along the axis of Vzz holds 1.49 electrons, and the two across it 1.61 each on average. These counts move charge from anions to cations, so they compare only between sites with like neighbours, and to about 0.03 electron. In our tests an imbalance of under 0.2 electron followed the gradient poorly.", "Where the asymmetry is near 1, Vzz's sign and axis say little.", "The remaining notes are on the crystal's structure and ground state.", "The ground state's band edges weren't searched for again with spin–orbit coupling, so its gap with that may be too wide."]}, "run_times": {"this_property": ["r²SCAN single point with electric field gradients (36 atoms, 64 k-points, spin-polarised): 99 s on 16 vCPUs (Intel Xeon).", "r²SCAN single point (36 atoms, 64 k-points, spin-polarised): 82 s on 16 vCPUs (Intel Xeon).", "Together these used 48 vCPU-minutes."]}}